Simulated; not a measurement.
{"formula": "NpPtPH", "space_group": "P3m1", "property": "Mössbauer parameters", "of": {"nucleus": "237Np"}, "method": {"name": "r²SCAN", "program": "dft", "known_error": "In our tests its isomer shifts missed 6 measured ones by 6 mm/s on average, of a range of 92."}, "notes": ["The parameters are for atoms at rest. They are calculated with harder PAW data than usual. Velocities are for the γ ray of 59.54 keV. The coupling is eQVzz, for the ground level's tabulated quadrupole moment Q of +3886 mb (Stone, IAEA, INDC(NDS)-0833, 2021).", "The isomer shift is against NpAl₂, from the density at the nucleus by a straight line that is fitted to the measured shifts of 6 sites. So few sites, of which only one is in a metal, make the known error itself unsure. The one of Np(VI) was missed by 16 mm/s when it was left out of the fit. We haven't compared this nucleus's calculated couplings with measured ones.", "Spin–orbit coupling is left out, which can move the gradients at and beside Np and Pt. In our tests it moved some heavy elements' by next to nothing, and Bi's in Bi₂Se₃ by over half.", "The gradients are those of the magnetic state, whose order, uneven filling of the orbitals or slight distortion can give a site a gradient or an asymmetry that the structure's symmetry forbids.", "The remaining notes are on the crystal's structure and ground state.", "A partly filled 5f shell has several states in r²SCAN, and a calculation can end in one that is up to 0.1 eV per atom above the lowest, with another gap and another ranking of the magnetic orders. In our tests, r²SCAN's volumes for metals with moments on uranium, plutonium or americium ran from 6% too small to 15% too large.", "The ground state's moments on neptunium are the spins alone, without the orbital moments that spin–orbit coupling brings. The real moments on neptunium, and their order, may be quite different, and in many such metals they vanish.", "DFT can miss strong correlation in the 5f bands of neptunium, so the real states at the Fermi level may be quite different.", "r²SCAN can give a metal moments that are too large, or that the real one lacks, and can choose the wrong order."], "structure": {"cell": {"a": 4.22, "c": 3.955}, "sites": [["Np", "1a", 0, 0, 0], ["Pt", "1b", "1/3", "2/3", 0.4864], ["P", "1c", "2/3", "1/3", 0.5462], ["H", "1b", "1/3", "2/3", 0.0247]], "relaxed_in": "r²SCAN", "starting_structure": "a calculated one from the Alexandria database"}, "values": {"sites": {"Np": {"isomer_shift_mm_per_s": 24, "quadrupole_coupling_mm_per_s": null}}}, "ground_state": {"method": "r²SCAN", "program": "dft", "energy_above_hull_meV_per_atom": 0, "magnetic_order": "ferromagnetic"}, "notes_on_the_results": {"notes": ["At Np the calculation gives a quadrupole coupling eQVzz of +11.26 mm/s, from Vzz = +5.75 along c and η = 0, with Vzz in 10²¹ V/m².", "No quadrupole coupling is given as a value, since the f shell may be partly filled, and this calculation can't be relied on for which of its orbitals are filled.", "No hyperfine field is given, since at Np it usually comes mostly from the 5f electrons' orbital moment, which needs spin–orbit coupling.", "The remaining notes are on the crystal's structure and ground state.", "Spin–orbit coupling takes the ground state's density of states at the Fermi level from 0.29 to 0.36 per eV per atom."]}, "run_times": {"this_property": ["r²SCAN single point with electric field gradients, 2 runs (4 atoms, spin-polarised, 800 eV cutoff): 2.5 min (7,623 k-points) and 3.6 min (20,412 k-points) on 16 vCPUs."]}}